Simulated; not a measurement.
{"formula": "C11H7N5", "space_group": "Cc", "property": "refractive index and optical absorption", "method": {"name": "r²SCAN+rVV10 by independent particles, moved to HSE06's gap, without excitons, local fields, phonons or spin–orbit coupling", "program": "dft", "known_error": "In our tests on three crystals of molecules or rare-gas atoms the refractive index was 6 to 9% too high, partly because their relaxed cells are denser than the measured ones."}, "notes": ["Local fields, which are strong in a molecule or a molecular ion, would lower the index most along its bonds, and can halve the birefringence.", "The onsets rest on HSE06's gap, which is too narrow in such crystals, and leave out excitons, which lower a real edge and so take back much of that error, or reverse it. In our two tests, that gap lay 0.3 and 0.4 eV above the measured edge of absorption.", "Coordinates of k are in the reciprocal axes of the conventional cell.", "The remaining notes are on the crystal's structure and ground state.", "In a crystal of molecules, the gap in r²SCAN+rVV10 was typically 35 to 45% narrower than by G₀W₀ in our tests."], "structure": {"cell": {"a": 10.009, "b": 14.553, "c": 7.102, "beta": 117.43}, "sites": [["C", "4a", 0, 0.0064, 0], ["C", "4a", 0.0119, 0.1629, 0.495], ["C", "4a", 0.0575, 0.094, 0.0058], ["C", "4a", 0.058, 0.3596, 0.9678], ["C", "4a", 0.0805, 0.0742, 0.5074], ["C", "4a", 0.0944, 0.2483, 0.499], ["C", "4a", 0.165, 0.4235, 0.9749], ["C", "4a", 0.2002, 0.1016, 0.0224], ["C", "4a", 0.2259, 0.0635, 0.5269], ["C", "4a", 0.2848, 0.023, 0.0347], ["C", "4a", 0.3042, 0.4062, 0.9808], ["H", "4a", 0.0229, 0.3081, 0.4741], ["H", "4a", 0.1327, 0.2473, 0.3777], ["H", "4a", 0.1955, 0.2554, 0.6517], ["H", "4a", 0.2474, 0.1693, 0.0273], ["H", "4a", 0.2914, 0.1237, 0.5338], ["H", "4a", 0.3966, 0.03, 0.0475], ["H", "4a", 0.4909, 0.346, 0.4967], ["N", "4a", 0.1463, 0.484, 0.4797], ["N", "4a", 0.2632, 0.4417, 0.4876], ["N", "4a", 0.3598, 0.4924, 0.9878], ["N", "4a", 0.3769, 0.3285, 0.9818], ["N", "4a", 0.4692, 0.1932, 0.461]], "relaxed_in": "r²SCAN+rVV10", "starting_structure": "a measured one from the Crystallography Open Database"}, "values": {"refractive_index_at_long_wavelengths": 1.9, "electronic_permittivity": 3.63, "refractive_index_at_589_nm": 1.99, "refractive_index_at_589_nm_by_polarisation": {"nearly perpendicular to the ab plane": 1.53, "along b": 2.07, "at 3° from a": 2.3}, "birefringence_at_long_wavelengths": 0.642, "birefringence_at_589_nm": 0.765, "abbe_number": 13, "onset_of_direct_absorption_at_1_per_μm_eV": 3.78, "onset_above_band_gap_eV": 0.07, "onset_of_direct_absorption_at_10_per_μm_eV": 3.79, "direct_absorption_at_589_nm_per_μm": 0, "efficiency_of_an_ideal_solar_cell_0.5_μm_thick_by_direct_absorption_percent": 0.3}, "ground_state": {"method": "r²SCAN+rVV10", "program": "dft", "energy_above_hull_meV_per_atom": 277, "magnetic_order": "none"}, "notes_on_the_results": {"notes": ["Every transition is moved up by 0.68 eV, which makes the least direct gap 3.78 eV, as in HSE06. The band gap in HSE06 is 3.71 eV, and without phonons nothing is absorbed between the two.", "The transition across r²SCAN+rVV10's least direct gap, at a point near k = (0.31, 0, −0.01), is allowed: its Kane energy 2|p|²/m is 1.51 eV, as a mean over polarisations.", "Some polarisation reaches 1 per μm at 3.78 eV, and at 3.96 eV all of them do, a spread of 0.18 eV. The first polarisation lies at 3° from a and the last perpendicular to the ab plane, 86° apart.", "Up to 11 eV, the mean ε₂, smoothed by 0.1 eV, has 5 peaks, of which the lowest in energy and the most prominent are 4.4 at 4.2 eV, 5.3 at 5.1 eV, 2.3 at 6.4 eV and 2.2 at 7.6 eV.", "The remaining notes are on the crystal's structure and ground state.", "Its volume ends 5% smaller than in the measured structure from which it began. The calculation leaves out thermal and zero-point expansion."]}, "run_times": {"this_property": ["HSE06 single point with band energies (46 atoms, 18 k-points, bands at 6 k-points): 39 s on 16 vCPUs (AMD EPYC).", "r²SCAN+rVV10 single point with independent-particle optics (46 atoms, 45 k-points, 188 bands, k·p interpolation between the k-points): 42 s on 16 vCPUs (AMD EPYC).", "r²SCAN+rVV10 single point with independent-particle optics (46 atoms, 45 k-points, 1 k-point for the optics, 65 empty bands): 37 s on 16 vCPUs (AMD EPYC).", "Together these used 31 vCPU-minutes."]}}